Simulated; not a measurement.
{"formula": "Li(H2SeO3)(HSeO3)", "space_group": "Pc", "property": "Raman spectrum", "method": {"name": "harmonic modes at Γ, from force constants, Born charges and Raman tensors by perturbation theory in r²SCAN, with Placzek's formula for a powder's areas at 532 nm and 300 K, off resonance", "program": "The DFT code, with our own scripts for the modes, their symmetries and their areas", "known_error": "In our tests on 40 insulators, half of 110 measured Raman lines were met within 1.4%, and nine in ten within 7%; the line of largest area was the one that is measured strongest in 8 of 10 crystals (whose spectra we took from memory), and no efficiency was set against a measured one."}, "notes": ["Strongest means of largest area. Widths aren't calculated, and a narrow line may stand taller.", "Only a few kinds of bond are examined in naming a mode's motion, so it may also stretch others.", "Stability away from Γ wasn't calculated.", "The remaining notes are on the crystal's structure and ground state.", "The gap in r²SCAN is typically 20 to 30% too narrow, by our tests."], "structure": {"cell": {"a": 5.46, "b": 7.935, "c": 7.137, "beta": 122.91}, "sites": [["Li", "2a", 0, 0.2395, 0], ["H", "2a", 0.0072, 0.392, 0.6063], ["H", "2a", 0.4996, 0.2269, 0.5605], ["H", "2a", 0.9039, 0.1485, 0.3317], ["Se", "2a", 0.33, 0.1008, 0.7752], ["Se", "2a", 0.6149, 0.3935, 0.2282], ["O", "2a", 0.0764, 0.0247, 0.5226], ["O", "2a", 0.171, 0.2724, 0.8038], ["O", "2a", 0.4164, 0.2904, 0.3009], ["O", "2a", 0.5792, 0.2045, 0.7204], ["O", "2a", 0.8094, 0.2291, 0.1973], ["O", "2a", 0.9015, 0.4801, 0.4811]], "relaxed_in": "r²SCAN", "starting_structure": "a measured one, of the deuterated compound, from the Crystallography Open Database"}, "values": {"lines_allowed_by_symmetry": 69, "strongest_line_cm-1": 804, "strongest_line_percent_of_area": 13, "strongest_line_efficiency_1e-9_per_cm_per_sr": 130, "total_efficiency_1e-9_per_cm_per_sr": 970, "lines": [{"frequency_cm-1": 60, "symmetry": "A″", "area_percent_of_strongest": "<1", "kinetic_energy_and_motion": "Se 56%, O 41%"}, {"frequency_cm-1": 83, "symmetry": "A″", "area_percent_of_strongest": 7, "kinetic_energy_and_motion": "Se 65%, O 33%"}, {"frequency_cm-1": 85, "symmetry": "A′", "area_percent_of_strongest": 19, "kinetic_energy_and_motion": "Se 60%, O 39%"}, {"frequency_cm-1": 94, "symmetry": "A″", "area_percent_of_strongest": 30, "kinetic_energy_and_motion": "Se 62%, O 37%; shifts H₂SeO₃ groups"}, {"frequency_cm-1": 106, "symmetry": "A′", "area_percent_of_strongest": 7, "kinetic_energy_and_motion": "Se 54%, O 44%; shifts H₂SeO₃ groups"}, {"frequency_cm-1": 109, "symmetry": "A″", "area_percent_of_strongest": 20, "kinetic_energy_and_motion": "Se 54%, O 46%"}, {"frequency_cm-1": 110, "symmetry": "A′", "area_percent_of_strongest": 2, "kinetic_energy_and_motion": "O 57%, Se 41%; shifts HSeO₃ groups"}, {"frequency_cm-1": 113, "symmetry": "A″", "area_percent_of_strongest": 5, "kinetic_energy_and_motion": "O 72%, Se 27%"}, {"frequency_cm-1": 124, "symmetry": "A′", "area_percent_of_strongest": 7, "kinetic_energy_and_motion": "O 61%, Se 38%"}, {"frequency_cm-1": 129, "symmetry": "A′", "area_percent_of_strongest": 29, "kinetic_energy_and_motion": "O 57%, Se 42%"}, {"frequency_cm-1": 133, "symmetry": "A″", "area_percent_of_strongest": "<1", "kinetic_energy_and_motion": "O 81%, Se 18%; turns H₂SeO₃ groups"}, {"frequency_cm-1": 156, "symmetry": "A″", "area_percent_of_strongest": 9, "kinetic_energy_and_motion": "O 59%, Se 39%"}, {"frequency_cm-1": 159, "symmetry": "A″", "area_percent_of_strongest": 1, "kinetic_energy_and_motion": "O 84%"}, {"frequency_cm-1": 167, "symmetry": "A′", "area_percent_of_strongest": 15, "kinetic_energy_and_motion": "O 79%, Se 20%"}, {"frequency_cm-1": 177, "symmetry": "A′", "area_percent_of_strongest": 6, "kinetic_energy_and_motion": "O 74%, Se 20%"}, {"frequency_cm-1": 182, "symmetry": "A′", "area_percent_of_strongest": 3, "kinetic_energy_and_motion": "O 82%"}, {"frequency_cm-1": 205, "symmetry": "A″", "area_percent_of_strongest": 7, "kinetic_energy_and_motion": "O 72%, Se 17%; turns H₂SeO₃ groups"}, {"frequency_cm-1": 228, "symmetry": "A″", "area_percent_of_strongest": 9, "kinetic_energy_and_motion": "O 67%, Li 19%"}, {"frequency_cm-1": 231, "symmetry": "A′", "area_percent_of_strongest": 4, "kinetic_energy_and_motion": "O 69%, Li 19%"}, {"frequency_cm-1": 239, "symmetry": "A″", "area_percent_of_strongest": 7, "kinetic_energy_and_motion": "O 67%, Li 21%"}, {"frequency_cm-1": 240, "symmetry": "A′", "area_percent_of_strongest": 9, "kinetic_energy_and_motion": "Li 46%, O 40%"}, {"frequency_cm-1": 263, "symmetry": "A′", "area_percent_of_strongest": 4, "kinetic_energy_and_motion": "O 47%, Li 42%"}, {"frequency_cm-1": 263, "symmetry": "A″", "area_percent_of_strongest": 2, "kinetic_energy_and_motion": "Li 70%, O 22%"}, {"frequency_cm-1": 296, "symmetry": "A′", "area_percent_of_strongest": 5, "kinetic_energy_and_motion": "Li 53%, O 35%"}, {"frequency_cm-1": 306, "symmetry": "A″", "area_percent_of_strongest": 3, "kinetic_energy_and_motion": "Li 54%, O 34%"}, {"frequency_cm-1": 316, "symmetry": "A″", "area_percent_of_strongest": 3, "kinetic_energy_and_motion": "O 65%, Li 28%"}, {"frequency_cm-1": 323, "symmetry": "A′", "area_percent_of_strongest": 11, "kinetic_energy_and_motion": "O 75%, Li 18%"}, {"frequency_cm-1": 342, "symmetry": "A″", "area_percent_of_strongest": 4, "kinetic_energy_and_motion": "O 80%; bends HSeO₃ groups"}, {"frequency_cm-1": 345, "symmetry": "A′", "area_percent_of_strongest": 8, "kinetic_energy_and_motion": "Li 63%, O 31%"}, {"frequency_cm-1": 346, "symmetry": "A″", "area_percent_of_strongest": 5, "kinetic_energy_and_motion": "O 56%, Li 36%; bends H₂SeO₃ groups"}, {"frequency_cm-1": 352, "symmetry": "A′", "area_percent_of_strongest": 7, "kinetic_energy_and_motion": "O 83%"}, {"frequency_cm-1": 359, "symmetry": "A″", "area_percent_of_strongest": 4, "kinetic_energy_and_motion": "O 76%, Li 17%"}, {"frequency_cm-1": 366, "symmetry": "A′", "area_percent_of_strongest": 10, "kinetic_energy_and_motion": "O 88%"}, {"frequency_cm-1": 369, "symmetry": "A′", "area_percent_of_strongest": 20, "kinetic_energy_and_motion": "O 73%, Li 21%"}, {"frequency_cm-1": 390, "symmetry": "A″", "area_percent_of_strongest": 3, "kinetic_energy_and_motion": "O 84%"}, {"frequency_cm-1": 434, "symmetry": "A″", "area_percent_of_strongest": 1, "kinetic_energy_and_motion": "O 66%, Se 17%"}, {"frequency_cm-1": 438, "symmetry": "A′", "area_percent_of_strongest": 2, "kinetic_energy_and_motion": "O 68%, Se 16%"}, {"frequency_cm-1": 452, "symmetry": "A″", "area_percent_of_strongest": 20, "kinetic_energy_and_motion": "O 85%"}, {"frequency_cm-1": 455, "symmetry": "A′", "area_percent_of_strongest": 5, "kinetic_energy_and_motion": "O 87%; bends HSeO₃ groups"}, {"frequency_cm-1": 597, "symmetry": "A′", "area_percent_of_strongest": 25, "kinetic_energy_and_motion": "O 78%, Se 17%; stretches Se–O"}, {"frequency_cm-1": 597, "symmetry": "A″", "area_percent_of_strongest": 19, "kinetic_energy_and_motion": "O 76%, Se 15%; stretches Se–O"}, {"frequency_cm-1": 647, "symmetry": "A′", "area_percent_of_strongest": 5, "kinetic_energy_and_motion": "O 71%; stretches Se–O antisymmetrically"}, {"frequency_cm-1": 660, "symmetry": "A″", "area_percent_of_strongest": 7, "kinetic_energy_and_motion": "O 70%; stretches Se–O"}, {"frequency_cm-1": 668, "symmetry": "A′", "area_percent_of_strongest": 15, "kinetic_energy_and_motion": "O 52%, H 38%; stretches Se–O"}, {"frequency_cm-1": 676, "symmetry": "A′", "area_percent_of_strongest": 35, "kinetic_energy_and_motion": "O 46%, H 45%"}, {"frequency_cm-1": 677, "symmetry": "A″", "area_percent_of_strongest": 8, "kinetic_energy_and_motion": "H 59%, O 34%; bends HSeO₃ groups"}, {"frequency_cm-1": 696, "symmetry": "A″", "area_percent_of_strongest": 17, "kinetic_energy_and_motion": "O 65%, H 20%; stretches Se–O"}, {"frequency_cm-1": 749, "symmetry": "A″", "area_percent_of_strongest": 4, "kinetic_energy_and_motion": "O 78%, Se 20%; stretches Se–O antisymmetrically"}, {"frequency_cm-1": 759, "symmetry": "A′", "area_percent_of_strongest": 10, "kinetic_energy_and_motion": "O 78%, Se 18%; stretches Se–O antisymmetrically"}, {"frequency_cm-1": 804, "symmetry": "A′", "area_percent_of_strongest": 100, "kinetic_energy_and_motion": "O 85%; stretches Se–O symmetrically"}, {"frequency_cm-1": 819, "symmetry": "A″", "area_percent_of_strongest": 18, "kinetic_energy_and_motion": "O 86%; stretches Se–O symmetrically"}, {"frequency_cm-1": 859, "symmetry": "A″", "area_percent_of_strongest": 19, "kinetic_energy_and_motion": "O 82%, Se 15%; stretches Se–O"}, {"frequency_cm-1": 860, "symmetry": "A′", "area_percent_of_strongest": 29, "kinetic_energy_and_motion": "O 83%, Se 15%; stretches Se–O"}, {"frequency_cm-1": 944, "symmetry": "A′", "area_percent_of_strongest": 1, "kinetic_energy_and_motion": "H 96%; bends H₂SeO₃ groups"}, {"frequency_cm-1": 944, "symmetry": "A″", "area_percent_of_strongest": 2, "kinetic_energy_and_motion": "H 94%; bends H₂SeO₃ groups"}, {"frequency_cm-1": 983, "symmetry": "A″", "area_percent_of_strongest": 2, "kinetic_energy_and_motion": "H 96%; bends H₂SeO₃ groups"}, {"frequency_cm-1": 990, "symmetry": "A′", "area_percent_of_strongest": "<1", "kinetic_energy_and_motion": "H 95%; bends H₂SeO₃ groups"}, {"frequency_cm-1": 1148, "symmetry": "A′", "area_percent_of_strongest": 6, "kinetic_energy_and_motion": "H 93%; bends HSeO₃ groups"}, {"frequency_cm-1": 1154, "symmetry": "A″", "area_percent_of_strongest": "<1", "kinetic_energy_and_motion": "H 93%; bends HSeO₃ groups"}, {"frequency_cm-1": 1279, "symmetry": "A′", "area_percent_of_strongest": "<1", "kinetic_energy_and_motion": "H 95%; bends H₂SeO₃ groups"}, {"frequency_cm-1": 1282, "symmetry": "A″", "area_percent_of_strongest": "<1", "kinetic_energy_and_motion": "H 96%; bends H₂SeO₃ groups"}, {"frequency_cm-1": 1329, "symmetry": "A′", "area_percent_of_strongest": 7, "kinetic_energy_and_motion": "H 94%; bends H₂SeO₃ groups"}, {"frequency_cm-1": 1334, "symmetry": "A″", "area_percent_of_strongest": "<1", "kinetic_energy_and_motion": "H 94%; bends H₂SeO₃ groups"}, {"frequency_cm-1": 2465, "symmetry": "A′", "area_percent_of_strongest": 1, "kinetic_energy_and_motion": "H 92%; stretches O–H"}, {"frequency_cm-1": 2481, "symmetry": "A″", "area_percent_of_strongest": 2, "kinetic_energy_and_motion": "H 92%; stretches O–H"}, {"frequency_cm-1": 2560, "symmetry": "A″", "area_percent_of_strongest": 39, "kinetic_energy_and_motion": "H 93%; stretches O–H"}, {"frequency_cm-1": 2581, "symmetry": "A′", "area_percent_of_strongest": 22, "kinetic_energy_and_motion": "H 93%; stretches O–H"}, {"frequency_cm-1": 3224, "symmetry": "A′", "area_percent_of_strongest": 34, "kinetic_energy_and_motion": "H 94%; stretches O–H"}, {"frequency_cm-1": 3224, "symmetry": "A″", "area_percent_of_strongest": 23, "kinetic_energy_and_motion": "H 94%; stretches O–H"}], "optical_modes_by_where_symmetry_allows_them": {"Raman and infrared": "34A′ + 35A″"}, "mean_electronic_permittivity": 2.97}, "ground_state": {"method": "r²SCAN", "program": "dft", "energy_above_hull_meV_per_atom": 0, "magnetic_order": "none"}, "notes_on_the_results": {"notes": ["In the vibration at 804 cm⁻¹, with the largest move of an atom taken as 0.1 Å, the first-order changes of length include +0.01 to +0.02 Å for O–H (0.99 to 1.03 Å long), +0.01 to +0.11 Å for Se–O (1.65 to 1.81 Å long, and changing most at 1.69) and −0.05 to 0.00 Å for Li–O (2.08 to 2.28 Å long, and changing most at 2.13).", "For the three strongest lines, the sites with at least 15% of the kinetic energy are: O2 (39%) and O1 (34%) in the A′ line at 804 cm⁻¹; H3 (65%) and H1 (28%) in the A″ line at 2560 cm⁻¹; H2 (44%), O5 (23%) and O6 (18%) in the A′ line at 676 cm⁻¹. An element's sites are numbered in the structure's order.", "Polar modes are given at their transverse frequencies, with only the Raman area that is scattered within about 15 cm⁻¹ of those. Their longitudinal and oblique waves scatter at other frequencies, up to 3276 cm⁻¹, and are left out of the lines, the total and the shares."]}, "run_times": {"this_property": ["r²SCAN DFPT Γ-point phonons, permittivity and Born charges with their ground state (24 atoms, 40 k-points, further k-points of its own for the field's response): 51 s on 16 vCPUs (AMD EPYC).", "r²SCAN DFPT Raman tensors and χ⁽²⁾ with their ground state (24 atoms, 18 k-points, 36-point k-mesh for the density and further k-points of its own for the field's response): 37 s on 16 vCPUs (AMD EPYC).", "Together these used 23 vCPU-minutes."]}}